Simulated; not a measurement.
{"formula": "GdNiO3", "space_group": "R-3c", "property": "plasma frequency and Fermi velocity", "method": {"name": "r²SCAN+U (U = 2.4 eV on Ni)", "program": "The DFT code and BoltzTraP2 26.3.1", "known_error": "In our tests on 28 metals, its plasma frequencies missed the measured ones by 13% in the median and were mostly too high, most of all in the magnets Fe and FeSn, at 1.7 and 2.6 times the measured."}, "notes": ["BoltzTraP2 interpolated the bands from 11726 irreducible k-points. The sums over the Fermi surface are at 300 K, without spin–orbit coupling. The plasma frequency is Drude's, unscreened. All electrons are taken to have one mean free path λ, which isn't calculated. Correlations that make electrons heavier are left out.", "These figures depend on the U, and this method can leave a real Mott insulator metallic.", "These are the figures of the magnetic order that is given, and can change much with that order.", "The remaining notes are on the crystal's structure and ground state.", "r²SCAN+U can choose the wrong magnetic order, or give one to a crystal that really has none."], "caution": "The crystal's structure or ground state is in some doubt; see the notes after the results.", "values": {"plasma_frequency_eV": 2.78, "rms_fermi_velocity_1e5_m_per_s": 5.3, "resistivity_times_mean_free_path_1e-16_ohm_m2": 35.4, "lowest_plasma_frequency_eV": 2.73, "highest_plasma_frequency_eV": 2.88, "resistivity_times_mean_free_path_along_best_axis_1e-16_ohm_m2": 35.0, "resistivity_times_mean_free_path_along_worst_axis_1e-16_ohm_m2": 35.6, "spin_polarisation_of_current_percent": 100}, "structure": {"cell": {"a": 5.423, "c": 12.612}, "sites": [["Gd", "6a", 0, 0, 0.25], ["Ni", "6b", 0, 0, 0], ["O", "18e", 0.4193, 0, 0.25]], "relaxed_in": "r²SCAN+U (U = 2.4 eV on Ni)", "starting_structure": "a calculated one from the Open Quantum Materials Database"}, "ground_state": {"method": "r²SCAN+U", "program": "dft", "energy_above_hull_meV_per_atom": 26, "magnetic_order": "ferromagnetic", "kind_of_order_is_decided_in_this_method": false}, "notes_on_the_results": {"notes": ["The plasma frequency is 2.73 eV in the ab plane and 2.88 along c, with a root mean square of 2.78.", "The resistivity times λ is 35.6 × 10⁻¹⁶ Ω m² in the ab plane and 35.0 along c, with a harmonic mean of 35.4.", "The mean plasma frequency is 2.78 eV for the majority spin and 0.00 eV for the minority spin, which add in squares. In these sums the two spins have 0.11 and 0.00 states per eV and atom. With one relaxation time, the current's spin polarisation is 100%, in favour of the majority spin.", "The remaining notes are on the crystal's structure and ground state.", "The crystal lies 26 meV per atom above another structure of this formula, one from the Materials Project in space group Pnma.", "The magnetic order is undecided, since the lowest states are too close to rank with confidence.", "The Ni ions lie on a symmetry axis and, by a rough count from the net moment, may have their d level partly filled, and no run started from a Jahn–Teller distortion that alternates from ion to ion. So r²SCAN+U could have missed a gap that needs such a distortion, or an order of the orbitals or charges.", "The crystal comes out as a metal with its U, which suits insulators: a U favours moments, and an order of charges or orbitals that would open a gap can be missed."]}, "run_times": {"this_property": ["r²SCAN+U single point with band energies, 42 runs (10 atoms, 1,024 k-points, spin-polarised): from 17 s (bands at 85 k-points) to 70 s (bands at 490 k-points) on 16 vCPUs, summing to 20 min.", "BoltzTraP2, band interpolation and Boltzmann transport, 4 runs (10 atoms, 4 bands): from 5 s (85 irreducible k-points) to 15 s (1,469 irreducible k-points) on 4 vCPUs (AMD EPYC), summing to 31 s.", "BoltzTraP2, band interpolation and Boltzmann transport, 2 runs (10 atoms, 4 bands): 67 s (4,237 irreducible k-points) and 9.2 min (11,726 irreducible k-points) on 32 vCPUs.", "Together these used 11 vCPU-hours."]}}